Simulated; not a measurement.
{"formula": "Ca2AsPO7", "space_group": "Cm", "property": "spin–orbit splittings at the band edges", "method": {"name": "r²SCAN with spin–orbit coupling", "program": "dft", "known_error": "In our tests on 11 semiconductors with no atom heavier than tellurium, r²SCAN's split-off energies were typically 5% under the measured ones (in Carrier and Wei, arXiv:cond-mat/0403409), while its gaps are usually too narrow, and its spin splittings have had only one test against measurement (Sakano et al., arXiv:1205.3005)."}, "notes": ["The bands, and so the gap, were made self-consistent with spin–orbit coupling, with no atom moved.", "Coordinates of k are in the reciprocal axes of the conventional cell.", "The remaining notes are on the crystal's structure and ground state.", "The gap in r²SCAN is typically 20 to 30% too narrow, by our tests."], "structure": {"cell": {"a": 6.946, "b": 9.217, "c": 4.781, "beta": 100.84}, "sites": [["Ca", "4b", 0, 0.1928, 0], ["As", "2a", 0.2847, 0, 0.5874], ["P", "2a", 0.7253, 0, 0.4142], ["O", "2a", 0.148, 0, 0.2635], ["O", "2a", 0.5294, 0, 0.5433], ["O", "2a", 0.8857, 0, 0.6808], ["O", "4b", 0.2276, 0.363, 0.2344], ["O", "4b", 0.2668, 0.1523, 0.7683]], "relaxed_in": "r²SCAN", "starting_structure": "a calculated one from the Open Quantum Materials Database"}, "values": {"r²SCAN_gap_without_the_coupling_eV": 4.99, "r²SCAN_gap_with_the_coupling_eV": 4.99, "valence_top_at": "zone-boundary point k = (0, 0, 0.5)", "conduction_bottom_at": "Γ", "valence_spin_splitting_meV": 0, "valence_spin_splitting_coefficient_α_eV_Å": "under 0.05", "conduction_spin_splitting_meV": 0, "conduction_spin_splitting_coefficient_α_eV_Å": "under 0.05"}, "ground_state": {"method": "r²SCAN", "program": "dft", "energy_above_hull_meV_per_atom": 25, "magnetic_order": "none"}, "notes_on_the_results": {"notes": ["Without the coupling, neither edge is a threefold level that lies clear of the other bands, so no split-off energy is given.", "Spins at the valence edge: the band's two branches lie within 1 meV of each other. Near the zone-boundary point k = (0, 0, 0.5) they have no splitting that is linear in k, or one with a coefficient under 0.05 eV Å.", "Spins at the conduction edge: the band's two branches lie within 1 meV of each other. Near Γ they have no splitting that is linear in k, or one with a coefficient under 0.05 eV Å."]}, "run_times": {"this_property": ["r²SCAN+SOC single point with band energies (11 atoms, 75 k-points, with a search for the band edges over many further k-points): 31 s on 16 vCPUs (AMD EPYC)."]}}